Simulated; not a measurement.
{"formula": "Li2SiO3", "space_group": "Cmc2_1", "property": "an insulator's quasiparticle gap, as photoemission measures it", "method": {"name": "G₀W₀, starting from the crystal as relaxed in r²SCAN", "program": "dft", "settings": {"start": "r²SCAN"}, "as_run": ["G₀W₀ from r²SCAN, by the DFT code, on the structure that r²SCAN relaxed in the DFT code, with the screening's full dependence on frequency and without spin–orbit coupling or phonons."], "by_quantity": ["band gap, least direct gap: G₀W₀ from r²SCAN"], "in_general": "One step of many-body perturbation theory corrects a starting functional's band edges for screened exchange and correlation. Excitons, phonons and spin–orbit coupling, which usually lower absorption edges, are left out. Started from r²SCAN it averaged 0.1 eV above 24 simple solids' measured gaps, and started from HSE06 0.3, scattering by 0.2. From r²SCAN, shallow filled d levels left gaps too narrow, by 1.4 eV in CuCl and 0.5 in ZnO, probably partly because our basis is incomplete. The DFT code calculates the quasiparticle levels. Our own scripts extrapolate them in plane waves and k-points, interpolate the corrections onto the crystal's denser bands, and for heavy atoms may estimate spin–orbit coupling from its effect in r²SCAN.", "caveats": ["Leaving out phonons usually makes such a gap too wide, but G₀W₀ itself can fall short here, and the two errors then partly cancel: against measured gaps with the phonons' narrowing removed, G₀W₀ from r²SCAN was 0.3 eV too narrow in MgO and 0.9 in LiF."]}, "notes": ["G₀W₀ from r²SCAN, by the DFT code, on the structure that r²SCAN relaxed in the DFT code, with the screening's full dependence on frequency and without spin–orbit coupling or phonons.", "Leaving out phonons usually makes such a gap too wide, but G₀W₀ itself can fall short here, and the two errors then partly cancel: against measured gaps with the phonons' narrowing removed, G₀W₀ from r²SCAN was 0.3 eV too narrow in MgO and 0.9 in LiF."], "values": {"band_gap_by_G₀W₀_from_r²SCAN_in_eV": 8.99, "least_direct_gap_by_G₀W₀_from_r²SCAN_in_eV": 9.34, "excess_of_the_least_direct_gap_over_the_band_gap_by_G₀W₀_from_r²SCAN_in_eV": 0.36}, "structure": {"cell": {"a": 9.354, "b": 5.364, "c": 4.665}, "sites": [["Li", "8b", 0.1741, 0.1562, 0], ["Si", "4a", 0, 0.3282, 0.4959], ["O", "4a", 0, 0.3844, 0.8503], ["O", "8b", 0.1452, 0.1902, 0.4127]], "relaxed_in": "r²SCAN", "starting_structure": "a measured one from the Crystallography Open Database"}, "notes_on_the_results": {"notes": ["Band gap by G₀W₀: 8.99 eV, indirect, from the zone-boundary point k = (0, 0, 0.5) to Γ. The least direct gap is 9.34 eV, at Γ. Here k is in the reciprocal axes of the conventional cell.", "In r²SCAN, G₀W₀'s two edge states lie 6.07 eV apart. With bare exact exchange in place of r²SCAN's exchange and correlation they would lie 15.8 eV apart, so screening takes back 6.8 eV. The quasiparticles' weights Z are 0.81 at the top and 0.87 at the bottom.", "Convergence: 64 k-points, with the screening and the empty bands cut off at 100 eV, give an unconverged 8.36 eV. Extrapolating the mesh, from 32 and 64 points, changes that by −0.01 eV. Extrapolating the basis, by runs with harder PAW files and cutoffs of up to 260 eV on a coarser mesh, and by a remainder that is fitted to higher cutoffs in small cells, changes it by +0.64 eV. The numerical error is about ±0.10 eV, mostly from the basis."], "on_the_method": {"caveats": ["The numerical error is about ±0.10 eV, mostly from the basis."], "uncertainty_of_the_calculation": {"band gap": "0.1 eV"}}}, "run_times": {"this_calculation": ["G₀W₀@r²SCAN quasiparticle energies with their ground state, 6 runs (12 atoms): from 22 s (2×2×2 k-mesh, 294 bands, 100 eV screening cutoff) to 7.7 min (64 k-points, 294 bands, 100 eV screening cutoff) on 4 vCPUs (AMD EPYC), summing to 17 min.", "r²SCAN single point with band energies (12 atoms, 96 k-points, bands at 14 k-points): 7 s on 4 vCPUs (AMD EPYC).", "Together these used 68 vCPU-minutes."]}}